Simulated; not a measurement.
{"formula": "Rb2WSe4", "space_group": "Pnma", "property": "relaxed structure and formation energy", "method": {"name": "r²SCAN+rVV10", "program": "dft", "known_error": "On compounds with a large volume per atom in our tests, it missed measured formation enthalpies by 0.06 eV per atom and volumes by 1.7% on average. Its competing phases and elements may have used any of our builds. Put on one zero, their energies agreed within 0.13 meV per atom in nine of ten, but about one magnetic run in fifty ended in another state."}, "notes": ["A learned potential took the relaxation's first steps, and DFT finished it. No distortion of lower symmetry was looked for, except any that an order of spins or orbitals brings, so the crystal may be unstable against one.", "The values with spin–orbit coupling rest on a further run, with no atom moved. All the others leave it out.", "The hull is built from a list of measured and predicted phases of these elements, in the same method. Most of those were relaxed by a learned potential and then loosely by DFT, which in a few left the potential's cell as it was.", "In our tests the cohesive energies of 22 transition metals missed by 0.4 eV per atom on average, and a compound carries its elements' errors in proportion.", "A label such as Rb1 counts that element's sites, in the structure's order.", "The formation energy is relative to bcc Rb, bcc W and trigonal Se.", "Our list of phases has no other structure of this formula, so none was compared.", "The gap in r²SCAN+rVV10 is typically 20 to 30% too narrow, by our tests."], "structure": {"cell": {"a": 9.983, "b": 7.243, "c": 12.764}, "sites": [["Rb", "4c", 0.0455, 0.25, 0.1593], ["Rb", "4c", 0.3393, 0.25, 0.8883], ["W", "4c", 0.2493, 0.25, 0.5722], ["Se", "4c", 0.2139, 0.25, 0.3929], ["Se", "4c", 0.4775, 0.25, 0.612], ["Se", "8d", 0.1481, 0.5071, 0.644]], "relaxed_in": "r²SCAN+rVV10", "before_relaxation": {"source": "a calculated one from the Materials Project", "space_group": "Pnma", "cell": {"a": 10.173, "b": 7.338, "c": 12.983}, "sites": [["Rb", "4c", 0.0468, 0.25, 0.1604], ["Rb", "4c", 0.341, 0.25, 0.8868], ["W", "4c", 0.2499, 0.25, 0.5703], ["Se", "4c", 0.2185, 0.25, 0.3932], ["Se", "4c", 0.4735, 0.25, 0.611], ["Se", "8d", 0.1499, 0.5051, 0.6397]]}}, "values": {"formation_energy_eV_per_atom": -0.981, "energy_above_hull_meV_per_atom": 0, "cohesive_energy_eV_per_atom": 3.96, "band_gap_eV": 1.55, "gap_is_direct": true, "least_direct_gap_eV": 1.55, "density_g_per_cm3": 4.83, "volume_Å3_per_atom": 32.96, "magnetic_order": "none", "formation_energy_with_spin_orbit_eV_per_atom": -0.975, "band_gap_with_spin_orbit_eV": 1.52, "least_direct_gap_with_spin_orbit_eV": 1.52, "dimensions_of_bonding": 3, "is_polar": false, "nearest_neighbours_Å": {"W–Se": 2.31, "Rb–Se": 3.38}, "neighbours": {"Rb1": "9 Se at 3.38 to 3.68 Å", "Rb2": "10 Se at 3.61 to 4.10 Å and 2 W at 4.12 and 4.13 Å [1 more Se at 4.67 Å]", "W": "4 Se (2 at 2.31, 1 at 2.32 and 1 at 2.33 Å) [WSe₄ tetrahedron]", "Se1": "1 W at 2.32 Å and 4 Rb (1 at 3.38, 1 at 3.42 and 2 at 3.66 Å)", "Se2": "1 W at 2.33 Å and 5 Rb at 3.53 to 3.79 Å", "Se3": "1 W at 2.31 Å and 5 Rb at 3.53 to 4.10 Å"}, "lowest_mixture_of_other_formulas": [{"formula": "Rb2Se2", "space_group": "Pbam", "share_of_atoms": 0.571, "formation_energy_eV_per_atom": -1.117, "structure_is_by_analogy": true}, {"formula": "WSe2", "space_group": "P6_3/mmc", "share_of_atoms": 0.429, "formation_energy_eV_per_atom": -0.614, "structure_is_from": "the Materials Project"}], "energy_above_that_mixture_meV_per_atom": -80}, "notes_on_the_results": {"notes": ["No moments survive from a start with parallel spins.", "The band gap is direct, at Γ."]}, "run_times": {"relaxation_and_ground_state": ["r²SCAN+rVV10 single point, 3 runs (28 atoms): from 23 s (8 k-points) to 96 s (12 k-points, spin-polarised) on 4 vCPUs (Intel Xeon), summing to 2.9 min.", "r²SCAN+rVV10 relaxation (28 atoms, 12 k-points, 6 steps): 4 s on one H100 GPU.", "r²SCAN+rVV10 single point with band energies (28 atoms, 12 k-points, bands at 47 k-points): 21 s on 16 vCPUs (AMD EPYC).", "r²SCAN+rVV10 single point with band energies (28 atoms, 12 k-points, bands at 4 k-points): 21 s on 4 vCPUs (Intel Xeon 6975P-C).", "r²SCAN+rVV10+SOC single point with band energies (28 atoms, 8 k-points, bands at 12 k-points): 4 s on one H100 GPU.", "Together these used 19 vCPU-minutes and 8 s of an H100."]}}